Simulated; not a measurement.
{"formula": "NbNiAl", "space_group": "I4mm", "property": "plasma frequency and Fermi velocity", "method": {"name": "r²SCAN", "program": "The DFT code and BoltzTraP2 26.3.1", "known_error": "In our tests on 28 metals, its plasma frequencies missed the measured ones by 13% in the median and were mostly too high, most of all in the magnets Fe and FeSn, at 1.7 and 2.6 times the measured."}, "notes": ["BoltzTraP2 interpolated the bands from 525 irreducible k-points. The sums over the Fermi surface are at 300 K, without spin–orbit coupling. The plasma frequency is Drude's, unscreened. All electrons are taken to have one mean free path λ, which isn't calculated. Correlations that make electrons heavier are left out."], "values": {"plasma_frequency_eV": 4.34, "rms_fermi_velocity_1e5_m_per_s": 4.25, "resistivity_times_mean_free_path_1e-16_ohm_m2": 12.6, "lowest_plasma_frequency_eV": 4.03, "highest_plasma_frequency_eV": 4.48, "resistivity_times_mean_free_path_along_best_axis_1e-16_ohm_m2": 11.6, "resistivity_times_mean_free_path_along_worst_axis_1e-16_ohm_m2": 15.1}, "structure": {"cell": {"a": 2.822, "c": 10.562}, "sites": [["Nb", "2a", 0, 0, 0], ["Ni", "2a", 0, 0, 0.3235], ["Al", "2a", 0, 0, 0.6905]], "relaxed_in": "r²SCAN", "starting_structure": "a calculated one from the Alexandria database"}, "ground_state": {"method": "r²SCAN", "program": "dft", "energy_above_hull_meV_per_atom": 51, "magnetic_order": "none"}, "notes_on_the_results": {"notes": ["The plasma frequency is 4.48 eV in the ab plane and 4.03 along c, with a root mean square of 4.34. On their own k-mesh, these sums have 0.56 states per eV and atom at the Fermi level.", "The resistivity times λ is 11.6 × 10⁻¹⁶ Ω m² in the ab plane and 15.1 along c, with a harmonic mean of 12.6.", "The remaining notes are on the crystal's structure and ground state.", "The crystal lies 51 meV per atom above another structure of this formula, one from Alexandria in space group Imma."]}, "run_times": {"this_property": ["r²SCAN single point with band energies, 3 runs (3 atoms, 1,125 k-points): from 10 s (bands at 161 k-points) to 15 s (bands at 320 k-points) on 4 vCPUs (Intel Xeon), summing to 37 s.", "BoltzTraP2, band interpolation and Boltzmann transport, 2 runs (3 atoms, 3 bands): 6 s (161 irreducible k-points) and 7 s (525 irreducible k-points) on 4 vCPUs (AMD EPYC).", "Together these used 3.3 vCPU-minutes."]}}